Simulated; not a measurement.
{"formula": "RhZn2Al", "space_group": "I-4m2", "property": "relaxed structure and formation energy", "method": {"name": "r²SCAN", "program": "dft", "known_error": "On alloys and other crystals with few anions or none in our tests, it missed measured formation enthalpies by 0.05 eV per atom and volumes by 1.5% on average. Its competing phases and elements may have used any of our builds. Put on one zero, their energies agreed within 0.13 meV per atom in nine of ten, but about one magnetic run in fifty ended in another state."}, "notes": ["A learned potential took the relaxation's first steps, and DFT finished it. No distortion of lower symmetry was looked for, except any that an order of spins or orbitals brings, so the crystal may be unstable against one.", "The hull is built from a list of measured and predicted phases of these elements, in the same method. Most of those were relaxed by a learned potential and then loosely by DFT, which in a few left the potential's cell as it was.", "In our tests the cohesive energies of 22 transition metals missed by 0.4 eV per atom on average, and a compound carries its elements' errors in proportion.", "The states at the Fermi level are averaged over about 0.1 eV.", "A label such as Zn1 counts that element's sites, in the structure's order.", "The formation energy is relative to fcc Rh, hcp Zn and fcc Al.", "Our list of phases has no other structure of this formula, so none was compared."], "values": {"formation_energy_eV_per_atom": -0.497, "energy_above_hull_meV_per_atom": 86, "cohesive_energy_eV_per_atom": 3.49, "band_gap_eV": 0.0, "states_at_fermi_level_per_eV_per_atom": 0.31, "unenhanced_sommerfeld_coefficient_mJ_per_K2_per_mol_of_atoms": 0.74, "density_g_per_cm3": 7.93, "volume_Å3_per_atom": 13.64, "magnetic_order": "none", "dimensions_of_bonding": 3, "is_polar": false, "nearest_neighbours_Å": {"Rh–Zn": 2.64, "Zn–Al": 2.64}, "neighbours": {"Rh": "8 Zn (4 at 2.64 and 4 at 2.70 Å) and 4 Al at 2.70 Å [cuboctahedron]", "Zn1": "4 Rh at 2.64 Å, 4 Zn at 2.70 Å and 4 Al at 2.70 Å [cuboctahedron]", "Zn2": "4 Al at 2.64 Å, 4 Rh at 2.70 Å and 4 Zn at 2.70 Å [cuboctahedron]", "Al": "8 Zn (4 at 2.64 and 4 at 2.70 Å) and 4 Rh at 2.70 Å [cuboctahedron]"}, "shortest_distances_of_other_pairs_Å": {"Rh–Rh": 3.73, "Al–Al": 3.73}, "lowest_mixture_of_other_formulas": [{"formula": "RhAl", "space_group": "Pm-3m", "share_of_atoms": 0.5, "formation_energy_eV_per_atom": -1.167, "structure_is_from": "the Materials Project"}, {"formula": "Zn", "share_of_atoms": 0.5}], "energy_above_that_mixture_meV_per_atom": 86}, "structure": {"cell": {"a": 3.733, "c": 7.83}, "sites": [["Rh", "2a", 0, 0, 0], ["Zn", "2b", 0, 0, 0.5], ["Zn", "2c", 0, 0.5, 0.25], ["Al", "2d", 0, 0.5, 0.75]], "relaxed_in": "r²SCAN", "before_relaxation": {"source": "a calculated one from the Alexandria database", "space_group": "I-4m2", "cell": {"a": 3.78, "c": 7.89}, "sites": [["Rh", "2a", 0, 0, 0], ["Zn", "2b", 0, 0, 0.5], ["Zn", "2c", 0, 0.5, 0.25], ["Al", "2d", 0, 0.5, 0.75]]}}, "notes_on_the_results": {"notes": ["No lower state came from starting with parallel spins."]}, "run_times": {"relaxation_and_ground_state": ["The learned potential PET-MAD, first guess at the structure, which DFT may not use (4 atoms): 18 s on 4 vCPUs (AMD EPYC).", "r²SCAN single point, 4 runs (4 atoms): from 6 s (600 k-points, light settings) to 10 s (600 k-points, spin-polarised, light settings) on 4 vCPUs (Intel Xeon), summing to 33 s.", "r²SCAN relaxation (4 atoms, 800 k-points, 5 steps): 12 s on 4 vCPUs (Intel Xeon).", "r²SCAN relaxation (4 atoms, 3,888 k-points, 4 steps): 14 s on 16 vCPUs (Intel Xeon).", "r²SCAN single point with band energies (4 atoms, 864 k-points, bands at 336 k-points): 22 s on 4 vCPUs (Intel Xeon).", "Together these used 9.4 vCPU-minutes."]}}